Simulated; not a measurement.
{"material": "P6₃/mmc RhTe(10-10) on Fm-3m Al(110)", "family": "joints between two conductors", "design": {"substrate": "Al", "film": "RhTe", "fit": 1}, "method": "One abrupt interface between two stoichiometric slabs in vacuum, at 0 K, with the film strained to the substrate. Indices are on the axes of each space group's standard setting. Each crystal was relaxed beforehand in r²SCAN+rVV10 in VASP. The learned potential PET-MAD ranked its faces and endings, and with D3 chose the arrangement, and but for magnetic metals and some other magnets set the film's thinning and inner displacements and each slab's far face, which DFT holds as they are. r²SCAN+rVV10 in our DFT code (PAW, 480 eV, dipole correction) relaxed up to 6 Å on each side of the interface, and the same atoms of each slab alone, for up to three pairs of endings. The values are those of the pair with the highest work of separation less the cost of its two cuts, which is the potential's less what the bare slabs gain in DFT.", "check_against_measurements": {"summary": "The works were compared with published values for 30 pairs. The 6 pairs of solid elements, whose values rest on estimated surface energies, were 0.27 J/m² off (root mean square), but the 24 of a metal on a carbide, nitride or boride, mostly measured as liquid drops and then raised by 28% (the median by which the solid metals' calculated surface energies exceed their liquids' measured surface tensions), were 1.3 J/m² too high on average, and their differences hardly beat predicting none (1.15 against 1.26 J/m²). The work functions of 41 faces, nearly all of elements, were 0.31 eV off, and 0.11 eV too low on average. Works between other compounds, and the distance, are unchecked. About a fifth of the library was added after this comparison: most of its magnets, ordered alloys and semimetals, every crystal of over 24 atoms, and those with Pr, Nd or a noble gas.", "properties": {"work of separation": {"bar": "missed, with an error in a change of 1.18 J/m², against a bar of 0.45 and 1.44 for predicting no change", "least_change_taken_as_resolved": "1.45 J/m²"}, "contact potential": {"bar": "missed, with an error in a change of 0.41 eV, against a bar of 0.30 and 0.82 for predicting no change", "least_change_taken_as_resolved": "0.45 eV"}}}, "warnings": ["Nothing tests how far the two crystals would react in time, or whether this interface could be grown. Other faces, endings or oxygen contents can give very different values."], "substrate": {"formula": "Al", "space_group": "Fm-3m", "lattice_lengths_A": [3.978, 3.978, 3.978], "face": "(110)", "cells_in_the_ending": 1, "outer_planes_before_relaxing": "Al, Al at 1.4 Å, Al at 2.8 Å", "bare_work_function_eV": 4.2}, "film": {"formula": "RhTe", "space_group": "P6_3/mmc", "lattice_lengths_A": [4.006, 4.006, 5.693], "face": "(10-10)", "cells_in_the_ending": 1, "outer_planes_before_relaxing": "Te, Rh₂ at 1.2 Å, Te at 2.3 Å", "on_the_relaxed_bare_face": "each element's outermost atom lies at a depth of 0.0 Å for Te and 1.2 Å for Rh", "note": "The lattice lengths are the unstrained crystal's, and the bare levels the strained film's.", "bare_work_function_eV": 4.8}, "fit": "1 cell of RhTe(10-10) on 2 of Al(110), with [1-210] along [001], in 22.4 Å² and 34 atoms; the film is strained by −0.7% and −1.2% in the plane and +1.2% along its normal", "values": {"work_of_separation_J_per_m2": 1.61, "shortest_distance_across_A": 2.46, "contact_potential_eV": 0.59}, "standard_errors": {}, "definitions": {"work_of_separation_J_per_m2": "The energy to part the interface into two relaxed slabs, with the film still strained.", "shortest_distance_across_A": "The shortest distance between an atom of the substrate and one of the film.", "contact_potential_eV": "The film's work function less the substrate's, on the bare faces that join."}, "search": ["the learned potential PET-MAD, with D3's dispersion, relaxed 32 placings, and has a work of separation of 1.81 J/m² for this one", "RhTe ends, before relaxing and in one cell of its face, in Te, Rh₂ at 1.2 Å, Te at 2.3 Å"], "other_endings": [], "bonding": "shortest distance across 2.46 Å (Rh–Al, the film's atom first); contacts within 1.17 times their covalent radii and 0.7 Å of both atoms' shortest: Rh–Al 13.4 per nm² at 2.46–2.61 Å, Te–Al 13.4 per nm² at 2.89–3.00 Å", "structure": {"cell_A": [[0.0, 3.978, 0.0], [-5.625, 0.0, 0.0], [0.0, 0.0, 40.32]], "symbols": "Al Al Al Al Al Al Al Al Al Al Al Al Al Al Al Al Al Al Te Rh Rh Te Te Rh Rh Te Te Rh Rh Te Te Rh Rh Te", "substrate_atoms": 18, "positions_from_the_learned_potential_A": [[-2.81, 0.0, 7.37], [-1.41, 1.99, 8.69], [-2.81, 3.98, 10.16], [-1.41, 1.99, 11.53], [-2.81, 0.0, 12.97], [-1.41, 1.99, 14.38], [-2.82, 0.0, 15.79], [-1.47, 1.99, 17.17], [-2.62, 0.0, 18.92], [-0.0, 0.0, 7.37], [-4.22, 1.99, 8.69], [-5.62, 3.98, 10.16], [-4.22, 1.99, 11.53], [-5.63, 0.0, 12.97], [-4.22, 1.99, 14.37], [-5.6, 0.0, 15.72], [-4.17, 1.99, 17.25], [-0.05, 0.0, 18.35], [-1.88, 3.97, 32.95], [-3.24, 1.98, 31.69], [-0.52, 1.99, 31.69], [-4.69, 3.97, 30.69], [-1.88, 1.98, 29.45], [-3.29, 3.97, 28.33], [-0.47, 0.0, 28.33], [-4.69, 1.99, 27.13], [-1.88, 3.98, 25.98], [-3.28, 1.99, 24.9], [-0.49, 1.99, 24.7], [-4.66, 3.98, 23.71], [-1.86, 1.99, 22.35], [-3.45, 0.0, 21.37], [-0.76, 0.0, 20.7], [-4.71, 1.99, 20.19]], "relaxed_positions_A": [[-2.81, 0.0, 7.37], [-1.41, 1.99, 8.69], [-2.81, 3.98, 10.16], [-1.41, 1.99, 11.53], [-2.81, 0.0, 12.97], [-1.41, 1.99, 14.43], [-2.82, 0.0, 15.89], [-1.45, 1.99, 17.23], [-2.62, 0.0, 19.03], [-0.0, 0.0, 7.37], [-4.22, 1.99, 8.69], [-5.62, 3.98, 10.16], [-4.22, 1.99, 11.53], [-5.63, 0.0, 12.97], [-4.21, 1.99, 14.44], [-5.61, 0.0, 15.8], [-4.16, 1.99, 17.36], [-0.06, 0.0, 18.47], [-1.9, 3.97, 33.06], [-3.26, 1.98, 31.8], [-0.53, 1.99, 31.8], [-4.71, 3.97, 30.81], [-1.9, 1.99, 29.56], [-3.31, 3.97, 28.44], [-0.49, 0.0, 28.44], [-4.71, 1.99, 27.24], [-1.9, 3.98, 26.1], [-3.3, 1.99, 25.0], [-0.5, 1.99, 24.83], [-4.69, 3.98, 23.81], [-1.87, 1.99, 22.49], [-3.4, 0.0, 21.5], [-0.73, 0.0, 20.83], [-4.68, 1.99, 20.31]], "largest_force_eV_per_A": 0.026}, "run_times": ["structure search with the learned potential PET-MAD and D3 (34 atoms): 113 s on 16 vCPUs (AMD EPYC).", "r²SCAN+rVV10 relaxation of a slab in our DFT code, 3 runs (16 to 34 atoms): 34 to 91 s each on 16 vCPUs (AMD EPYC, Intel Xeon).", "r²SCAN+rVV10 single point of a slab in our DFT code, 3 runs (16 to 34 atoms): 8 to 81 s each on 16 vCPUs (AMD EPYC, Intel Xeon)."]}